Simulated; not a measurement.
{"formula": "Ca2Zn16Al", "space_group": "R3m", "property": "optical response and colour of a metal", "method": {"name": "r²SCAN", "program": "dft", "known_error": "In our tests on 21 metals, its reflectance near 633 nm missed the measured one by 4 percentage points in the median, but by 19 to 28 in copper, TiN and AuAl₂, and in an earlier test by 38 in VN."}, "notes": ["The spectrum is that of independent particles, without local fields or spin–orbit coupling. The free electrons' damping isn't calculated, but taken as 0.1 eV. The transitions between bands are smeared by 0.1 eV, and their lifetimes, which would smooth peaks and dips, are left out.", "A reflectance is a flat surface's at normal incidence, and the colour is that of its mirror reflection in daylight. They and ε are means over polarisations. The film is free-standing and has that mean ε, and the sunlight is AM1.5G. The sphere is far smaller than the wavelength, and a value for a range is a mean over photon energy. The dip is the lowest clear local minimum from 390 to 750 nm, and its place is only rough.", "The lowest plasmon is taken as the first energy at which ε₁ rises through zero with an ε₂ under 2, or under 5 if that zero is sharp. The strongest peak of energy loss can lie far higher. Over 8 eV ε₁ often grazes zero, so the plasmon can be many eV wide, and another zero could have counted. Its energy hasn't been tested against measurement."], "structure": {"cell": {"a": 8.944, "c": 13.058}, "sites": [["Ca", "3a", 0, 0, 0], ["Ca", "3a", 0, 0, 0.3225], ["Zn", "3a", 0, 0, 0.5595], ["Zn", "9b", 0.1633, 0.8367, 0.1487], ["Zn", "9b", 0.1657, 0.8343, 0.4941], ["Zn", "9b", 0.1701, 0.8299, 0.8401], ["Zn", "18c", 0, 0.2962, 0.6607], ["Al", "3a", 0, 0, 0.7574]], "relaxed_in": "r²SCAN", "starting_structure": "a calculated one from the Materials Project"}, "values": {"unscreened_plasma_energy_of_free_electrons_eV": 4.49, "least_unscreened_plasma_energy_over_polarisations_eV": 4.16, "polarisation_of_plasmon_and_onset": "across c", "lowest_plasmon_eV": 12.01, "interband_onset_eV": null, "reflectance_percent": {"450 nm": 72, "550 nm": 70, "633 nm": 66, "650 nm": 66}, "permittivity_at_633_nm": {"ε1": -7.3, "ε2": 36}, "dip_in_reflectance": {"wavelength_nm": 670, "reflectance_percent": 65}, "interband_ε2": {"0.5 eV": 153, "0.75 eV": 79, "1 eV": 43, "1.25 eV": 34, "1.5 eV": 35, "2 eV": 36, "3 eV": 15, "5 eV": 3.7}, "plasmonic_quality_−ε1/ε2_at_633_nm": 0.2, "colour_CIELAB": {"L*": 87, "a*": -2, "b*": -2, "C*": 3}, "sunlight_absorbed_by_an_opaque_piece_percent": 28, "daylight_through_a_10_nm_film_percent": 11, "width_of_hyperbolic_range_eV": 0.0, "absorption_of_a_small_sphere_in_water_um2_per_um3": {"400 to 700 nm": 8.5, "700 to 1350 nm": 3.6}, "mean_interband_ε2_from_800_to_2500_nm": 59}, "ground_state": {"method": "r²SCAN", "program": "dft", "energy_above_hull_meV_per_atom": 16, "magnetic_order": "none"}, "notes_on_the_results": {"notes": ["The free electrons' plasma energy is 4.49 eV (4.6 across c and 4.2 along c). The plasmon is given for light polarised across c, where the crystal conducts best. With the transitions between bands, the lowest plasmon lies at 12.01 eV, where that polarisation's ε₁ rises through zero and ε₂, with the free electrons' part, is 0.62.", "For light polarised across c, the ε₂ of the transitions between bands is already over 1 at 0.3 eV, the lowest energy that is looked at, so no onset is given. A clear window, in which it stays under 1 just above the plasmon, is looked for only where the plasmon lies under 5 eV.", "The absorption of a small sphere of it in water has no strong, clear peak between 0.5 and 5 eV, but rises to 91 μm² per μm³ by 5 eV. The sphere's plasmon needs ε₁ near −3.5 and a small ε₂."]}, "run_times": {"this_property": ["r²SCAN single point with independent-particle optics (19 atoms, 200 k-points, 210 bands, k·p interpolation between the k-points): 3.8 min on 4 vCPUs (AMD EPYC)."]}}